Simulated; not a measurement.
{"formula": "C16H12N4O4Zn", "space_group": "C2/c", "property": "band gap", "method": {"name": "HSE06, without phonons or spin–orbit coupling, but for the values that name the coupling", "program": "dft", "known_error": "In our tests on crystals other than halides to which it gave 4 to 6 eV, HSE06 missed 14 measured band gaps by 0.4 eV on average, nearly always too narrow, and 28 edges of absorption by as much, either way."}, "notes": ["Coordinates of k are in the reciprocal axes of the conventional cell."], "caution": "The crystal's structure or ground state is in some doubt; see the notes after the results.", "structure": {"cell": {"a": 13.107, "b": 19.012, "c": 7.08, "beta": 123.94}, "sites": [["Zn", "4e", 0, 0.1933, 0.25], ["C", "8f", 0.0109, 0.4266, 0.0145], ["C", "8f", 0.0702, 0.08, 0.5952], ["C", "8f", 0.1047, 0.4574, 0.6088], ["C", "8f", 0.1144, 0.4696, 0.1215], ["C", "8f", 0.1516, 0.2215, 0.1113], ["C", "8f", 0.1646, 0.0368, 0.7425], ["C", "8f", 0.2056, 0.2629, 0.0091], ["C", "8f", 0.2312, 0.1172, 0.6106], ["O", "8f", 0.0784, 0.256, 0.1458], ["O", "8f", 0.1773, 0.1585, 0.159], ["N", "8f", 0.1126, 0.1295, 0.5126], ["N", "8f", 0.2333, 0.4388, 0.2478], ["H", "8f", 0.0244, 0.0802, 0.9578], ["H", "8f", 0.0205, 0.3698, 0.0251], ["H", "8f", 0.1693, -0.0081, 0.8397], ["H", "8f", 0.1861, 0.4245, 0.6995], ["H", "8f", 0.1712, 0.3157, 0.9495], ["H", "8f", 0.2076, 0.3541, 0.4175]], "relaxed_in": "r²SCAN+rVV10", "starting_structure": "a measured one from the Crystallography Open Database"}, "values": {"band_gap_eV": 4.04, "gap_type": "indirect", "valence_top_at": "zone-boundary point k = (0.5, 0.5, 0)", "conduction_bottom_at": "zone-boundary point k = (0, 1, 0)", "least_direct_gap_eV": 4.09, "least_direct_gap_at": "zone-boundary point k = (0.5, 0.5, 0)", "band_gap_with_spin_orbit_eV": 4.04}, "ground_state": {"method": "r²SCAN+rVV10", "program": "dft", "energy_above_hull_meV_per_atom": 222, "band_gap_eV": 3.22, "magnetic_order": "none"}, "notes_on_the_results": {"notes": ["Spin–orbit coupling doesn't change the gap in r²SCAN on this structure, and so is taken not to change HSE06's.", "The remaining notes are on the crystal's structure and ground state.", "Its volume ends 5% smaller than in the measured structure from which it began."]}, "run_times": {"this_property": ["HSE06 single point with band energies (74 atoms, 9 k-points, bands at 7 k-points): 35 s on 32 vCPUs (AMD EPYC).", "r²SCAN single point, 2 runs (74 atoms): 9 s (16 k-points) and 14 s (60 k-points) on 16 vCPUs (AMD EPYC).", "r²SCAN single point with band energies, 2 runs (74 atoms, 16 k-points): 11 s (bands at 15 k-points) and 23 s (bands at 44 k-points) on 16 vCPUs (AMD EPYC).", "r²SCAN+SOC single point with band energies (74 atoms, 16 k-points, with a search for the band edges over many further k-points): 43 s on 16 vCPUs (AMD EPYC).", "Together these used 45 vCPU-minutes.", "Of these, the runs added for a study of the band edges with spin–orbit coupling (methods run: r²SCAN, r²SCAN+SOC) used 27 vCPU-minutes.", "A calculation may also rest on runs that weren't added for it."]}}